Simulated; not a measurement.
{"formula": "MgSnN2", "space_group": "I-42d", "property": "point defect", "of": {"defect": "Sb on Sn's site"}, "method": {"name": "HSE06 supercell at one k-point, with the atoms held where r²SCAN left them after a search in PBEsol, and corrected for its size", "program": "VASP 6.6.1, with our DFT code for the band gap and the permittivities, and pydefect 0.10.1 for the correction"}, "notes": ["Charges from +1 to −1 were calculated, in a supercell of 64 atoms whose images lie 9.7 Å apart. There, at one mean-value k-point, away from Γ, VASP relaxed nine defect structures with PBEsol, and then, with r²SCAN, the best at each charge that the defect held. A relaxation stops, often at its first step in the second functional, once it is predicted to gain under 4 meV more in the first or 8 meV in the second, and that gain is counted. One that runs out of steps may have up to 50 meV left. The size correction (after Kumagai and Oba) uses a static permittivity of 9.3 to 10.2 by axis.", "Only the nearest neighbours are listed, so longer bonds may be left out.", "A shallow level's depth isn't the hybrid's own, since the model takes its mass and permittivity from the study in r²SCAN.", "The remaining notes are on the crystal's structure and ground state.", "The gap in r²SCAN is typically 20 to 30% too narrow, by our tests."], "caution": "Some of these results are doubtful; see the notes after them.", "structure": {"cell": {"a": 4.83, "c": 9.564}, "sites": [["Mg", "4a", 0, 0, 0], ["Sn", "4b", 0, 0, 0.5], ["N", "8d", 0.254, 0.25, 0.125]], "relaxed_in": "r²SCAN", "starting_structure": "a calculated one from the Open Quantum Materials Database"}, "values": {"host_band_gap_eV": 2.18, "stable_charges": [1, 0], "transition_levels": [{"charges": "+1/0", "above_valence_band_eV": 2.15, "below_conduction_band_eV": 0.03, "kind": "shallow donor"}]}, "ground_state": {"method": "r²SCAN", "program": "our DFT code", "energy_above_hull_meV_per_atom": 21, "magnetic_order": "none"}, "notes_on_the_results": {"notes": ["VASP then ran HSE06 on two of the defect's structures and on the perfect cell, with the atoms held. Those are the states that were stable in r²SCAN or might become so, and the hybrid hasn't tested any other charge. The valence-band top is the perfect cell's highest level, moved by r²SCAN's step from its k-point to the true top, and the gap of 2.2 eV is HSE06's by our DFT code. These values leave out spin–orbit coupling, which hardly changes the ground state's gap.", "As the Fermi level rises through the gap, the defect's charge goes from +1 to 0. (+1/0) is shallow: no deeper state of its electron was found, and a hydrogen-like model with a calculated band mass of 0.18 free-electron masses binds it by roughly 0.027 eV. No negative state was found to be stable in the gap.", "Counting from the valence-band top, the study from r²SCAN's energies, in the same gap, has (+1/0) shallow, about 0.027 eV from the conduction-band bottom by a hydrogen-like model.", "At a charge of +1, it has 4 N at 2.02 Å, where Sn had 4 N at 2.07 Å.", "In HSE06 some of the charge is in a band at a charge of 0, so that state is left out.", "At a charge of −1 the extra electrons spread widely from each of the search's usual starting structures that settled in PBEsol, whose conduction band lies too low. So three distorted starting structures were relaxed again at a k-point where that band lies 0.89 eV higher. None gave a settled structure with those electrons localised in the gap. A DX centre isn't ruled out.", "These further numbers aren't settled. A state at a charge of 0 isn't counted, since some of the charge is in a band. If it is counted, then by HSE06's own states, at +1 and 0, (+1/0) lies 0.60 eV inside the conduction band. The energy of so spread an electron depends on the cell. At its one k-point, the perfect crystal's lowest empty level lies 1.00 eV above the conduction-band bottom, and the electron gains up to 0.15 eV by exchange with itself.", "The remaining notes are on the crystal's structure and ground state.", "The crystal lies 21 meV per atom above another structure of this formula, one from the Materials Project in space group Pna2_1."], "on_the_method": {"known_error": "Twenty donors' levels were 0.13 eV from measured ones on average, but the eight deeper than 0.1 eV were 0.3 off and the worst 1.2."}}, "run_times": {"this_property": ["Our DFT code, HSE06 single point (8 atoms, 147 k-points): 7.6 min on 16 vCPUs (AMD EPYC).", "Our DFT code, r²SCAN single point with band energies (8 atoms, 6×6×6 k-mesh, bands at 4 k-points): 8 s on 4 vCPUs (AMD EPYC).", "Our DFT code, r²SCAN DFPT Γ-point phonons, permittivity and Born charges with their ground state (8 atoms, 200 k-points, further k-points of its own for the field's response): 28 s on 16 vCPUs (AMD EPYC).", "pydefect, finite-size charge corrections, 9 runs: 2 to 3 s each on 4 vCPUs, summing to 19 s.", "Its runs, timed or not, include those on the perfect crystal, and the semilocal search for the defect's structures."]}}